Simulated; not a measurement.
{"formula": "InI", "space_group": "Cmcm", "property": "electronic permittivity and Born charges", "method": {"name": "HSE06 perturbation theory, with the ions held, on the structure from r²SCAN+rVV10", "program": "dft", "known_error": "In our tests of HSE06 on 19 crystals without moments, the electronic permittivity was typically 2% from the measured one, and at worst 35% too low."}, "notes": ["Those differ slightly, which adds to the error of any difference between the runs, and can by itself fail a check.", "The indices and the reflectance, at normal incidence, hold well below the gap and above the vibrations, and the polarisability is by Clausius and Mossotti's relation. A single permittivity is a mean over directions, and the single index and the reflectance follow from the mean electronic permittivity. The principal indices are listed lowest first, and the birefringence is their spread.", "Tensors have x along a and y in the plane of a and b, and a Born tensor is that of the atom at its site's listed position, with a row for each direction of the field.", "The structure's stability wasn't tested in HSE06.", "The values leave out spin–orbit coupling.", "The remaining notes are on the crystal's structure and ground state.", "The gap of a halide in r²SCAN+rVV10 is typically 25 to 35% too narrow, by our tests."], "caution": "Some of these results are doubtful; see the notes after them.", "values": {"electronic_permittivity": 8.71, "refractive_index": 2.95, "principal_refractive_indices": [2.826, 2.95, 3.071], "birefringence": 0.245, "reflectance_below_the_gap": 0.244, "electronic_polarisability_Å3_per_formula_unit": 12.4, "electronic_permittivity_tensor": [[7.99, 0, 0], [0, 8.7, 0], [0, 0, 9.43]], "born_charges_e": [{"site": "In", "mean": 2.55, "tensor": [[2.51, 0, 0], [0, 2.61, 0], [0, 0, 2.52]]}, {"site": "I", "mean": -2.55, "tensor": [[-2.51, 0, 0], [0, -2.61, 0], [0, 0, -2.52]]}]}, "measured": ["Measured: electronic permittivity 7.7."], "structure": {"cell": {"a": 4.83, "b": 12.651, "c": 4.713}, "sites": [["In", "4c", 0, 0.0995, 0.25], ["I", "4c", 0, 0.353, 0.25]], "relaxed_in": "r²SCAN+rVV10", "starting_structure": "a measured one from the Crystallography Open Database"}, "ground_state": {"method": "r²SCAN+rVV10", "program": "dft", "energy_above_hull_meV_per_atom": 0, "magnetic_order": "none"}, "notes_on_the_results": {"notes": ["The field's first k-mesh was too coarse, so HSE06's response is from a finer one.", "Where the gap without exact exchange is narrow or closed, as it is here, HSE06's electronic permittivity can be far off.", "The remaining notes are on the crystal's structure and ground state.", "Learned potentials relaxed some other structures of this formula and put them higher, and DFT didn't calculate them, so one may still be lower."]}, "run_times": {"this_property": ["HSE06 single point (4 atoms, 75 k-points): 10 s on 16 vCPUs (AMD EPYC).", "HSE06 DFPT permittivity and Born charges with their ground state (4 atoms, 75 k-points): 10 min on 16 vCPUs (AMD EPYC).", "r²SCAN DFPT permittivity and Born charges with their ground state (4 atoms, 75 k-points): 86 s on 4 vCPUs (AMD EPYC).", "r²SCAN DFPT permittivity and Born charges with their ground state (4 atoms, 160 k-points, 720-point k-mesh for the density and further k-points of its own for the field's response): 2.4 min on 4 vCPUs (AMD EPYC).", "HSE06 DFPT permittivity and Born charges with their ground state (4 atoms, 256 k-points, further k-points of its own for the field's response): 88 s on 32 vCPUs (AMD EPYC).", "Together these used 3.8 vCPU-hours."]}}